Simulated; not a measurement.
{"formula": "In2O3", "space_group": "Ia-3", "property": "point defect", "of": {"defect": "C on O's site"}, "method": {"name": "DD-RSH-CAM supercell at one k-point, with the atoms relaxed from where r²SCAN left them after a search in PBEsol, and corrected for its size, with r²SCAN's changes of energy in a larger supercell of 160 atoms", "program": "VASP 6.6.1, with our DFT code for the band gap and the permittivities, and pydefect 0.10.1 for the correction", "known_error": "Four deep acceptors' levels were 0.4 to 1.2 eV deeper than measured; those tests had no larger supercell and no relaxation in the hybrid."}, "notes": ["In our tests on nine oxides of Zn, Cd or main-group metals, DD-RSH-CAM's gap was always wider than the measured one, by 0.7 eV on average. So this gap may be too wide, and levels may lie nearer one edge or both than is given.", "The remaining notes are on the crystal's structure and ground state.", "The gap of an oxide of Zn, Cd, In or tetravalent Sn in r²SCAN is often half the real one."], "caution": "Some of these results are doubtful; see the notes after them.", "structure": {"cell": {"a": 10.158}, "sites": [["In", "8a", 0, 0, 0], ["In", "24d", 0.2839, 0, 0.25], ["O", "48e", 0.0954, 0.1402, 0.6321]], "relaxed_in": "r²SCAN", "starting_structure": "a measured one from the Crystallography Open Database"}, "values": {"host_band_gap_eV": 3.7, "stable_charges": null, "transition_levels": [{"charges": "+4/+2", "above_valence_band_eV": null, "below_conduction_band_eV": null}, {"charges": "+2/-1", "above_valence_band_eV": null, "below_conduction_band_eV": null}]}, "ground_state": {"method": "r²SCAN", "program": "our DFT code", "energy_above_hull_meV_per_atom": 0, "magnetic_order": "none"}, "notes_on_the_results": {"notes": ["Charges from +4 to −2 were calculated, in a supercell of 80 atoms whose images lie 10.2 Å apart. There, at one mean-value k-point, away from Γ, VASP relaxed 57 defect structures with PBEsol, and then, with r²SCAN, the best at each charge that the defect held. A relaxation stops, often at its first step in the second functional, once it is predicted to gain under 4 meV more in the first or 8 meV in the second, and that gain is counted. One that runs out of steps may have up to 50 meV left. The size correction (after Kumagai and Oba) uses a static permittivity of 10.5.", "VASP then relaxed the perfect cell and seven of the defect's structures in DD-RSH-CAM, on the same lattice. The perfect cell's atoms moved by up to 0.02 Å, which gained 0.05 eV, and the defect's structures were given the same moves beforehand. The valence-band top is the perfect cell's highest level, moved by r²SCAN's step from its k-point to the true top. The gap of 3.70 eV is DD-RSH-CAM's by our DFT code on r²SCAN's structure, plus the 0.01 eV by which relaxing widened it at the cell's k-point. DD-RSH-CAM's share of exact exchange falls from 100% at short range to 23% at long range, which is the inverse of the crystal's electronic permittivity, and is half way between at 0.3 Å.", "With r²SCAN, VASP also relaxed the states that are stable or nearly so in a larger supercell, of 160 atoms whose images lie 14.4 Å apart, and corrected them likewise. That changed their energies by +0.09 eV at +4, +0.06 eV at +2, +0.11 eV at +1, +0.02 eV at 0 and −0.01 eV at −1. DD-RSH-CAM wasn't run in that cell, and its energies at those charges are given the same changes.", "As the Fermi level rises through the gap, the defect's charge seems to go from +4 to +2, then −1. (+4/+2) isn't settled: at a charge of +3, the search for a trapped electron found only one that has at most a quarter of its orbital on any one atom, and whose depth this method can't give. Such a carrier can still be a small polaron that one atom shares with its neighbours. By r²SCAN or r²SCAN+rVV10, with the self-interaction taken out, most that we examined had over two thirds of their orbital on seven atoms. Whatever that state's energy, the charges +4 and +2 cross 3.23 eV above the valence-band top and 0.47 eV below the conduction-band bottom. The charge of +2 may not be stable at all, since the state at a charge of +3 may lie lower. (+2/−1) isn't settled, and came out 3.50 eV above the valence-band top and 0.19 eV below the conduction-band bottom. It takes more than one electron at once (negative U), and there the charge +1 lies 0.05 eV higher and 0 lies 0.21 eV higher.", "Counting from the valence-band top, the study from r²SCAN's energies, in HSE06's gap of 2.6 eV, has (+4/+2) unsettled at 2.12 eV; (+2/+1) at 2.51 eV; (+1/−1) unsettled at 2.54 eV. That puts (+2/+1) 0.08 eV below HSE06's conduction-band bottom. Not all of that study's levels are settled.", "At a charge of −1, with one unpaired electron and 52% of the atoms' spin on one C, it has 4 In at 2.14 to 2.37 Å, where O had 4 In at 2.14 to 2.21 Å. At a charge of +2, with two unpaired electrons and 68% of the atoms' spin on one C and one O, it has 1 O at 1.32 Å and 1 In at 2.22 Å, where O had 4 In at 2.14 to 2.21 Å, and lies 1.0 Å off the site, and one O atom has moved 0.8 Å towards the defect's site. At a charge of +4, it has 2 O at 1.29 Å, where O had 4 In at 2.14 to 2.21 Å, and lies 2.0 Å off the site.", "In DD-RSH-CAM some of the charge is in a band at a charge of +3, so that state is left out.", "The defect's own relaxation in DD-RSH-CAM gained 0.12 eV at +4, 0.07 eV at +2, 0.05 eV at +1, 0.05 eV at 0, 0.03 eV at −1 and 0.04 eV at −2.", "The following capture's numbers are only for information, and aren't settled, since one of its two states isn't counted as stable. At a charge of −1 the defect can capture a hole from the valence-band top, which frees 3.29 eV. The atoms then move, by 6.2 amu^½ Å in mass-weighted distance, and give 1.34 eV to phonons, so the emission peaks at 1.96 eV. Of that relaxation, 0.27 eV is the correction for the cell's size, mostly for the ions' polarisation beyond it. The motion and its forces are only those within the cell. By the forces that set off that motion, the phonons' mean energy is 37 meV, and so the Huang–Rhys factor is 36. That makes the band 0.52 eV wide at half its height in the cold, and 0.67 eV at 300 K. The two states' parabolas cross 0.72 eV up, which is the classical barrier to capture without light. Any error in DD-RSH-CAM's gap passes into these energies. This capture is at the level (0/−1), 3.29 eV above the valence-band top and 0.41 eV below the conduction-band bottom. That isn't among the levels above, since the state at a charge of 0 misses being stable by 0.21 eV where it comes nearest. In that state, it has 1 O at 1.55 Å and 3 In at 2.09 to 2.25 Å, where O had 4 In at 2.14 to 2.21 Å, and lies 0.9 Å off the site, and one O atom has moved 0.8 Å towards the defect's site.", "These further numbers aren't settled. A state at a charge of +3 isn't counted, since some of the charge is in a band. If it is counted, then by DD-RSH-CAM's own states, at +4, +3, +2, +1, 0, −1 and −2, (+4/+3) lies 0.61 eV below the conduction-band bottom, and (+3/+2) lies 0.32 eV below the conduction-band bottom. The energy of an electron in a wide orbital depends on the cell. At its one k-point, the perfect crystal's lowest empty level lies 0.98 eV above the conduction-band bottom, and the electron gains up to 0.41 eV by exchange with itself.", "No charge more positive than +4 was calculated, though it may reach one, so a level may be missing. Each charge's spin was chosen in PBEsol, at a k-point that splits degenerate levels, so a higher one may be the true one. At a charge of +4 it has moved so far that it is really an interstitial beside a vacancy. Only the nearest neighbours are listed, so longer bonds may be left out."]}, "run_times": {"this_property": ["Our DFT code, r²SCAN DFPT permittivity and Born charges with their ground state (40 atoms, 3×3×3 k-mesh, 3×3×3 k-mesh for the density and further k-points of its own for the field's response): 66 s on 16 vCPUs (AMD EPYC).", "Our DFT code, RPA@r²SCAN dielectric matrix at one q-point with its ground state (40 atoms, 1 k-point, 2,186 empty bands, 100 eV screening cutoff): 75 s on 16 vCPUs (AMD EPYC).", "Our DFT code, DD-RSH-CAM single point (40 atoms, 3×3×3 k-mesh): 2.2 min on 16 vCPUs (AMD EPYC).", "Our DFT code, DD-RSH-CAM's screened stand-in single point with band energies (40 atoms, 3×3×3 k-mesh, bands at 4 k-points): 3.5 min on 32 vCPUs (AMD EPYC).", "Our DFT code, r²SCAN single point (40 atoms, 3×3×3 k-mesh): 7 s on 4 vCPUs (AMD EPYC).", "Our DFT code, HSE06 single point with band energies (40 atoms, 3×3×3 k-mesh, bands at 4 k-points): 1.7 min on 32 vCPUs (AMD EPYC).", "Our DFT code, r²SCAN single point with band energies (40 atoms, 32 k-points, bands at 4 k-points): 18 s on 4 vCPUs (AMD EPYC).", "Our DFT code, r²SCAN DFPT Γ-point phonons, permittivity and Born charges with their ground state (40 atoms, 3×3×3 k-mesh, 3×3×3 k-mesh for the density and further k-points of its own for the field's response): 2.6 min on 16 vCPUs (AMD EPYC).", "pydefect, finite-size charge corrections, 65 runs: 2 to 4 s each on 4 vCPUs, summing to 2.6 min.", "Its runs, timed or not, include those on the perfect crystal, and the semilocal search for the defect's structures."]}}